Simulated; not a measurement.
{"formula": "Ag2HgS2", "space_group": "P2_1/c", "property": "spin–orbit splittings at the band edges", "method": {"name": "r²SCAN with spin–orbit coupling", "program": "dft", "known_error": "In our tests on 11 semiconductors with no atom heavier than tellurium, r²SCAN's split-off energies were typically 5% under the measured ones (in Carrier and Wei, arXiv:cond-mat/0403409), while its gaps are usually too narrow, and its spin splittings have had only one test against measurement (Sakano et al., arXiv:1205.3005)."}, "notes": ["The bands, and so the gap, were made self-consistent with spin–orbit coupling, with no atom moved.", "The crystal has an inversion, which with time reversal keeps every level twofold, so no band's spins are split.", "Coordinates of k are in the reciprocal axes of the conventional cell.", "The remaining notes are on the crystal's structure and ground state.", "A real form can lie above another if it is made at high pressure or temperature. DFT can also misrank two forms, as r²SCAN puts rutile above anatase, and hcp Co above bcc.", "r²SCAN puts Cu's and Ag's filled d levels too high, so such a compound's gap is typically 0.6 to 1.1 eV too narrow, and can close."], "caution": "The crystal's structure or ground state is in some doubt; see the notes after the results.", "structure": {"cell": {"a": 4.127, "b": 7.927, "c": 6.726, "beta": 109.39}, "sites": [["Ag", "4e", 0.3813, 0.1489, 0.5959], ["Hg", "2a", 0, 0, 0], ["S", "4e", 0.1903, 0.6264, 0.2353]], "relaxed_in": "r²SCAN", "starting_structure": "a measured one from the Crystallography Open Database"}, "values": {"r²SCAN_gap_without_the_coupling_eV": 0.88, "r²SCAN_gap_with_the_coupling_eV": 0.88, "valence_top_at": "near k = (0.01, 0, −0.08)", "conduction_bottom_at": "Γ", "valence_spin_splitting_meV": 0, "valence_spin_splitting_coefficient_α_eV_Å": 0, "conduction_spin_splitting_meV": 0, "conduction_spin_splitting_coefficient_α_eV_Å": 0}, "ground_state": {"method": "r²SCAN", "program": "dft", "energy_above_hull_meV_per_atom": 12, "magnetic_order": "none"}, "notes_on_the_results": {"notes": ["Without the coupling, neither edge is a threefold level that lies clear of the other bands, so no split-off energy is given.", "The remaining notes are on the crystal's structure and ground state.", "The crystal lies 12 meV per atom above another structure of this formula, one from Alexandria in space group C2/m."]}, "run_times": {"this_property": ["r²SCAN+SOC single point with band energies (10 atoms, 72 k-points, with a search for the band edges): 3.1 min on 16 vCPUs (AMD EPYC)."]}}